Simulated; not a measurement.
{"formula": "Ba2Pd4AuSb3", "space_group": "P-4m2", "property": "optical response and colour of a metal", "method": {"name": "r²SCAN", "program": "dft", "known_error": "In our tests on 21 metals, its reflectance near 633 nm missed the measured one by 4 percentage points in the median, but by 19 to 28 in copper, TiN and AuAl₂, and in an earlier test by 38 in VN."}, "notes": ["The spectrum is that of independent particles, without local fields or spin–orbit coupling. The free electrons' damping isn't calculated, but taken as 0.1 eV. The transitions between bands are smeared by 0.1 eV, and their lifetimes, which would smooth peaks and dips, are left out.", "A reflectance is a flat surface's at normal incidence, and the colour is that of its mirror reflection in daylight. They and ε are means over polarisations. The film is free-standing and has that mean ε, and the sunlight is AM1.5G. The sphere is far smaller than the wavelength, and a value for a range is a mean over photon energy.", "The lowest plasmon is taken as the first energy at which ε₁ rises through zero with an ε₂ under 2, or under 5 if that zero is sharp. The strongest peak of energy loss can lie far higher. Over 8 eV ε₁ often grazes zero, so the plasmon can be many eV wide, and another zero could have counted. Its energy hasn't been tested against measurement."], "structure": {"cell": {"a": 4.751, "c": 10.622}, "sites": [["Ba", "2g", 0, 0.5, 0.2539], ["Pd", "1a", 0, 0, 0], ["Pd", "1b", 0.5, 0.5, 0], ["Pd", "2g", 0, 0.5, 0.6247], ["Au", "1c", 0.5, 0.5, 0.5], ["Sb", "1d", 0, 0, 0.5], ["Sb", "2g", 0, 0.5, 0.877]], "relaxed_in": "r²SCAN", "starting_structure": "a calculated one from the Alexandria database"}, "values": {"unscreened_plasma_energy_of_free_electrons_eV": 4.01, "least_unscreened_plasma_energy_over_polarisations_eV": 2.97, "polarisation_of_plasmon_and_onset": "across c", "lowest_plasmon_eV": 11.74, "interband_onset_eV": null, "reflectance_percent": {"450 nm": 32, "550 nm": 45, "633 nm": 49, "650 nm": 49}, "permittivity_at_633_nm": {"ε1": -2.6, "ε2": 11}, "interband_ε2": {"0.5 eV": 45, "0.75 eV": 33, "1 eV": 22, "1.25 eV": 14, "1.5 eV": 12, "2 eV": 10, "3 eV": 8.0, "5 eV": 6.7}, "plasmonic_quality_−ε1/ε2_at_633_nm": 0.24, "colour_CIELAB": {"L*": 72, "a*": 2, "b*": 12, "C*": 13}, "sunlight_absorbed_by_an_opaque_piece_percent": 47, "daylight_through_a_10_nm_film_percent": 45, "width_of_hyperbolic_range_eV": 0.0, "absorption_of_a_small_sphere_in_water_um2_per_um3": {"400 to 700 nm": 25, "700 to 1350 nm": 9.3}, "mean_interband_ε2_from_800_to_2500_nm": 24}, "ground_state": {"method": "r²SCAN", "program": "dft", "energy_above_hull_meV_per_atom": 15, "magnetic_order": "none"}, "notes_on_the_results": {"notes": ["The free electrons' plasma energy is 4.01 eV (4.4 across c and 3.0 along c). The plasmon is given for light polarised across c, where the crystal conducts best. That polarisation's ε₁ first rises through zero at 2.02 eV, but with an ε₂ of 9.9 that is too damped to count as a plasmon. The lowest zero that is sharp, or has little loss, is the plasmon at 11.74 eV. By axis, the lowest plasmons are: none under 8 eV (a zero at 2.02 eV is too damped) across c and 2.71 eV along c.", "For light polarised across c, the ε₂ of the transitions between bands is already over 1 at 0.3 eV, the lowest energy that is looked at, so no onset is given. A clear window, in which it stays under 1 just above the plasmon, is looked for only where the plasmon lies under 5 eV.", "At 633 nm, by axis, ε is −0.51 + 10i across c and −6.7 + 12i along c. Depending on the polarisation, it reflects 43% across c and 59% along c, a contrast of 16 points.", "Between 0.5 and 5 eV, a small sphere of it in water absorbs with its most prominent peak at 2.59 eV, where its cross-section for each volume is 32 μm² per μm³ and ε is −1.7 + 3.9i for the polarisation that absorbs most. By 5 eV that cross-section has risen further, to 56. The sphere's plasmon needs ε₁ near −3.5 and a small ε₂.", "From 2.30 eV to 2.70 eV, ε₁ is negative for one polarisation and positive for another, and that is the widest of several such stretches. But to count as hyperbolic it has to be larger in size than ε₂ in both, and no such range is 0.05 eV wide. Within that stretch it comes nearest at 2.56 eV, where ε is 3.2 + 8.8i across c and −2.0 + 4.2i along c."]}, "run_times": {"this_property": ["r²SCAN single point with independent-particle optics (10 atoms, 256 k-points, 128-point k-mesh for the optics, 178 bands, k·p interpolation between the k-points): 2.2 min on 4 vCPUs (AMD EPYC)."]}}